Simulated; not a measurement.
{"material": "amorphous Hf₀.₉B₀.₁O₁.₉₅ on Si", "family": "amorphous insulators on silicon, germanium and other cubic channels", "design": {"channel": "Si", "host": "Hf", "guest": "B", "share": 0.1, "nitrogen": 0}, "what": "one cell of amorphous Hf₀.₉B₀.₁O₁.₉₅", "formula": "Hf31B4O68", "method": "Quenched from the melt with the learned potential PET-MAD, which also gave the vibrations, and relaxed with its cell in r²SCAN (our DFT code). The gap with vibrations is from one snapshot, so its difference from the gap at rest is noisy. A gap is at Γ. It passes over one filled level for every 20 anions, and up to as many empty ones that are spread over fewer than ten atoms. The optical permittivity is from r²SCAN in VASP.", "check_against_measurements": {"summary": "This method failed its check, against internal photoemission from one group on 12 channels and photoemission from seven groups on silicon. Between channels, a change in the insulator's conduction edge over the channel's valence edge was 0.68 eV off (root mean square), where 0.5 was allowed and predicting no change gives 0.70. A change of insulator was 0.69 eV off for electrons, against 0.64, and 0.87 for holes, against 0.92. Without silica, both were about twice as far off as predicting no change. Against internal photoemission, the conduction edges of insulators other than silica lay 0.5 eV too low on silicon, on average, and 0.5 eV too high on germanium. Barriers for holes were 0.7 eV too high on average, and Al₂O₃'s and HfO₂'s on silicon 0.9 to 2.3 eV too high. Nine of the alloy channels weren't compared, SiGe among them. The channel's gap, which the barrier for electrons subtracts, is unchecked, as are the density, the permittivity and the bonds.", "properties": {}}, "caveats": ["By our own rule, a cell is partly crystallised if its cations' strongest Bragg peak is over half a perfect crystal's. Glassy ones have 0.15 to 0.4 of it, and some lie between.", "The hybrid's gaps of these glasses can miss those of real films by about 2 eV either way. Silica's is 9.9 eV against a measured 8.9 (Afanas'ev and Stesmans, 2000)."], "quench_ps": 13.8, "partly_crystallised": false, "density_g_cm3": 8.065, "optical_permittivity_zz": 3.775, "gap_ev": {"r2scan": 4.737, "hse06": 5.854, "dielectric_dependent_pbe0": 6.762, "dielectric_dependent_pbe0_with_vibrations": 6.436}, "cations": {"B": {"anions_around": 3.0, "median_bond_angstrom": 1.385}, "Hf": {"anions_around": 6.419, "median_bond_angstrom": 2.114}}, "largest_force_left_ev_angstrom": 0.023, "structure_from_learned_potential": {"lattice_angstrom": [[11.103, 0.0, 0.0], [0.0, 11.103, 0.0], [0.0, 0.0, 11.103]], "sites_fractional": [["O", 0.3795, 0.1322, 0.1008], ["O", 0.0747, 0.4241, 0.5174], ["O", 0.6359, 0.3927, 0.1579], ["O", 0.4907, 0.5606, 0.5823], ["Hf", 0.4115, 0.7884, 0.3131], ["Hf", 0.0824, 0.9181, 0.2001], ["O", 0.7655, 0.144, 0.3744], ["Hf", 0.1795, 0.2964, 0.4055], ["O", 0.7358, 0.6125, 0.1933], ["O", 0.7239, 0.9327, 0.2093], ["Hf", 0.6102, 0.035, 0.3482], ["O", 0.0263, 0.9366, 0.3607], ["Hf", 0.1259, 0.5865, 0.1844], ["O", 0.8387, 0.1316, 0.7381], ["O", 0.1009, 0.7972, 0.5495], ["Hf", 0.6083, 0.7047, 0.5306], ["Hf", 0.8725, 0.7775, 0.5869], ["Hf", 0.4576, 0.2959, 0.1573], ["O", 0.7334, 0.5378, 0.5921], ["Hf", 0.4821, 0.1119, 0.9066], ["O", 0.3137, 0.6658, 0.4232], ["Hf", 0.5966, 0.8607, 0.0906], ["O", 0.7125, 0.7756, 0.6548], ["B", 0.9819, 0.304, 0.1897], ["O", 0.6368, 0.0341, 0.5387], ["O", 0.8262, 0.4922, 0.9536], ["O", 0.6429, 0.1396, 0.8194], ["O", 0.2668, 0.8976, 0.2984], ["O", 0.541, 0.2634, 0.9918], ["O", 0.9453, 0.6118, 0.5124], ["Hf", 0.1805, 0.7402, 0.9447], ["O", 0.5766, 0.19, 0.2555], ["O", 0.2126, 0.9138, 0.9396], ["Hf", 0.5647, 0.5701, 0.1728], ["O", 0.7602, 0.3011, 0.5705], ["O", 0.4625, 0.7867, 0.6363], ["O", 0.3469, 0.6695, 0.8701], ["O", 0.7118, 0.7594, 0.0007], ["O", 0.2924, 0.136, 0.8806], ["O", 0.0401, 0.2911, 0.2954], ["Hf", 0.1357, 0.6067, 0.4654], ["Hf", 0.6139, 0.4117, 0.6056], ["Hf", 0.4094, 0.4911, 0.4073], ["B", 0.8443, 0.9045, 0.1776], ["O", 0.9233, 0.9831, 0.1314], ["O", 0.2351, 0.5807, 0.0422], ["O", 0.4349, 0.024, 0.7469], ["Hf", 0.3274, 0.0709, 0.2746], ["O", 0.1558, 0.7648, 0.1307], ["Hf", 0.0967, 0.9949, 0.5102], ["Hf", 0.2513, 0.9835, 0.777], ["O", 0.9715, 0.3696, 0.723], ["O", 0.603, 0.3995, 0.7826], ["O", 0.5346, 0.6311, 0.3529], ["O", 0.0512, 0.6828, 0.3252], ["O", 0.986, 0.1596, 0.5395], ["O", 0.0533, 0.3309, 0.0867], ["O", 0.2039, 0.791, 0.7441], ["Hf", 0.7277, 0.3098, 0.2985], ["Hf", 0.8554, 0.6576, 0.0375], ["O", 0.1835, 0.2368, 0.6649], ["O", 0.3016, 0.3967, 0.5176], ["O", 0.0539, 0.2053, 0.9008], ["B", 0.0984, 0.7769, 0.674], ["O", 0.1404, 0.4414, 0.8667], ["O", 0.0852, 0.0092, 0.7106], ["O", 0.8939, 0.9499, 0.5548], ["O", 0.53, 0.96, 0.9706], ["Hf", 0.3549, 0.6515, 0.6939], ["Hf", 0.4577, 0.9652, 0.5776], ["O", 0.3211, 0.2636, 0.2889], ["O", 0.991, 0.7514, 0.7236], ["O", 0.9553, 0.5519, 0.1616], ["O", 0.5342, 0.8519, 0.4332], ["O", 0.0086, 0.6916, 0.9561], ["O", 0.8883, 0.7868, 0.1898], ["Hf", 0.1838, 0.4111, 0.6861], ["O", 0.2767, 0.9655, 0.585], ["O", 0.8299, 0.4494, 0.3769], ["Hf", 0.8036, 0.1082, 0.5514], ["O", 0.5631, 0.3847, 0.4279], ["Hf", 0.8904, 0.4367, 0.554], ["O", 0.31, 0.3419, 0.0377], ["O", 0.5188, 0.5141, 0.9964], ["O", 0.4412, 0.0688, 0.4224], ["O", 0.3499, 0.4647, 0.7558], ["O", 0.1953, 0.4909, 0.3236], ["Hf", 0.2012, 0.1958, 0.0267], ["Hf", 0.8683, 0.631, 0.3218], ["Hf", 0.3442, 0.4889, 0.9355], ["Hf", 0.0243, 0.1767, 0.7215], ["O", 0.1955, 0.1156, 0.4118], ["B", 0.7571, 0.1774, 0.8217], ["O", 0.488, 0.9494, 0.2287], ["O", 0.8603, 0.2939, 0.1785], ["O", 0.1639, 0.0764, 0.1593], ["O", 0.1924, 0.5936, 0.639], ["O", 0.4229, 0.4679, 0.2268], ["Hf", 0.6618, 0.3918, 0.9462], ["O", 0.766, 0.7355, 0.4285], ["Hf", 0.9763, 0.3755, 0.9177], ["O", 0.7998, 0.2685, 0.898], ["O", 0.4759, 0.7323, 0.1461]]}, "structure_after_r2scan": {"lattice_angstrom": [[10.823, 0.096, 0.17], [0.096, 11.206, 0.081], [0.17, 0.081, 11.318]], "sites_fractional": [["O", 0.3815, 0.1343, 0.0978], ["O", 0.0773, 0.4239, 0.5203], ["O", 0.6324, 0.3925, 0.1467], ["O", 0.4824, 0.5633, 0.5734], ["Hf", 0.4101, 0.792, 0.32], ["Hf", 0.0923, 0.9187, 0.2089], ["O", 0.7628, 0.1601, 0.3773], ["Hf", 0.1807, 0.2988, 0.4059], ["O", 0.744, 0.5742, 0.2116], ["O", 0.7224, 0.9281, 0.2116], ["Hf", 0.6151, 0.0435, 0.3454], ["O", 0.0243, 0.9372, 0.365], ["Hf", 0.1425, 0.5903, 0.194], ["O", 0.8375, 0.1324, 0.733], ["O", 0.0989, 0.7981, 0.5538], ["Hf", 0.6074, 0.7018, 0.5265], ["Hf", 0.8717, 0.7849, 0.5805], ["Hf", 0.4579, 0.3028, 0.1489], ["O", 0.7217, 0.5374, 0.5852], ["Hf", 0.4861, 0.1101, 0.9025], ["O", 0.3099, 0.6717, 0.4221], ["Hf", 0.5891, 0.8653, 0.0994], ["O", 0.7072, 0.7752, 0.6477], ["B", 0.9869, 0.3084, 0.1878], ["O", 0.6395, 0.0344, 0.5324], ["O", 0.831, 0.4857, 0.9614], ["O", 0.6331, 0.1571, 0.7984], ["O", 0.2653, 0.9053, 0.3045], ["O", 0.5423, 0.2613, 0.9837], ["O", 0.9421, 0.6106, 0.5206], ["Hf", 0.1757, 0.7423, 0.9482], ["O", 0.5761, 0.1942, 0.2505], ["O", 0.2178, 0.9121, 0.9378], ["Hf", 0.5694, 0.5806, 0.1614], ["O", 0.7537, 0.3041, 0.5815], ["O", 0.4584, 0.7846, 0.6325], ["O", 0.3406, 0.6646, 0.8679], ["O", 0.6797, 0.7148, 0.0435], ["O", 0.2959, 0.1327, 0.8786], ["O", 0.0516, 0.305, 0.288], ["Hf", 0.133, 0.6081, 0.4722], ["Hf", 0.5998, 0.4138, 0.6085], ["Hf", 0.4097, 0.4959, 0.3994], ["B", 0.8443, 0.89, 0.1815], ["O", 0.9289, 0.9633, 0.1342], ["O", 0.2201, 0.5753, 0.0351], ["O", 0.4398, 0.0116, 0.7477], ["Hf", 0.3312, 0.0779, 0.2742], ["O", 0.1632, 0.7652, 0.1334], ["Hf", 0.0972, 0.9964, 0.5096], ["Hf", 0.2519, 0.9826, 0.7767], ["O", 0.9741, 0.368, 0.7241], ["O", 0.6094, 0.4182, 0.7822], ["O", 0.5363, 0.6351, 0.3462], ["O", 0.0514, 0.6813, 0.3301], ["O", 0.9893, 0.1656, 0.5393], ["O", 0.0542, 0.3186, 0.079], ["O", 0.1964, 0.7899, 0.7461], ["Hf", 0.7204, 0.3233, 0.2973], ["Hf", 0.8572, 0.6425, 0.0522], ["O", 0.1916, 0.2335, 0.6642], ["O", 0.3108, 0.392, 0.516], ["O", 0.0555, 0.1989, 0.8957], ["B", 0.091, 0.7791, 0.6774], ["O", 0.1459, 0.433, 0.8622], ["O", 0.0839, 0.0101, 0.7092], ["O", 0.8944, 0.9581, 0.5564], ["O", 0.5584, 0.9664, 0.9685], ["Hf", 0.3512, 0.6521, 0.6943], ["Hf", 0.4622, 0.9635, 0.5762], ["O", 0.325, 0.2666, 0.2866], ["O", 0.9785, 0.7541, 0.7229], ["O", 0.9731, 0.5496, 0.1649], ["O", 0.5355, 0.8529, 0.4325], ["O", 0.9975, 0.7046, 0.9595], ["O", 0.8746, 0.7695, 0.1935], ["Hf", 0.1915, 0.4063, 0.6805], ["O", 0.2779, 0.9678, 0.5847], ["O", 0.8413, 0.4413, 0.3876], ["Hf", 0.802, 0.1177, 0.5497], ["O", 0.5708, 0.3911, 0.4216], ["Hf", 0.8862, 0.4362, 0.5606], ["O", 0.3072, 0.3402, 0.0354], ["O", 0.5095, 0.51, 0.9957], ["O", 0.443, 0.0702, 0.4209], ["O", 0.3565, 0.4635, 0.7505], ["O", 0.207, 0.4941, 0.3347], ["Hf", 0.2028, 0.1917, 0.0259], ["Hf", 0.8693, 0.6209, 0.3294], ["Hf", 0.336, 0.4847, 0.9286], ["Hf", 0.0252, 0.1771, 0.7201], ["O", 0.1942, 0.119, 0.4087], ["B", 0.7527, 0.185, 0.8104], ["O", 0.4886, 0.9555, 0.2301], ["O", 0.8628, 0.3013, 0.1838], ["O", 0.1647, 0.0765, 0.1615], ["O", 0.1909, 0.591, 0.6397], ["O", 0.4241, 0.4763, 0.2214], ["Hf", 0.6599, 0.3944, 0.9436], ["O", 0.7693, 0.7362, 0.4269], ["Hf", 0.9785, 0.3675, 0.9155], ["O", 0.7966, 0.2668, 0.8902], ["O", 0.4611, 0.7402, 0.1533]]}, "run_times": ["r²SCAN and HSE06 on the channel's crystal in our DFT code (8 atoms): 26 s on 16 vCPUs (Intel Xeon).", "melt, quench and vibrations of the glass with PET-MAD, 6 runs (103 atoms): 1,745 to 2,161 s each on 4 vCPUs (AMD EPYC).", "r²SCAN relaxation of the glass in our DFT code, 6 runs (103 atoms): 133 to 695 s each on 16 vCPUs (AMD EPYC, Intel Xeon).", "levels of the glass in our DFT code, once with HSE06 and twice with dielectric-dependent PBE0, 6 runs (103 atoms): 471 to 980 s each on 16 vCPUs (AMD EPYC).", "melt and quench of the insulator on the channel with PET-MAD, 10 runs (216 atoms): 718 to 1,140 s each on 16 vCPUs (Intel Xeon).", "r²SCAN relaxation of the stack in our DFT code, 10 runs (216 atoms): 165 to 324 s each on 16 vCPUs (AMD EPYC, Intel Xeon)."]}